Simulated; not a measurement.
{"material": "amorphous SiO₂/largely crystalline HfO₂ with an oxide layer of 75% Tb and 25% P", "family": "dipole layers between amorphous silica and largely crystalline hafnia", "design": {"dopant": "Tb", "codopant": "P", "share": 25}, "added_cations_1e14_per_cm2": {"P": 1.81, "Tb": 5.44}, "method": "Learned potentials made this structure. NEP89 quenched the two films, and PET-MAD relaxed them, and then, with every mass set to 25 u, melted the middle of the stack at 5000 K, held it at 3200 K for 4.5 ps, cooled it to 1400 K in 9 ps and then to 100 K, and relaxed it. r²SCAN in our DFT code at 500 eV (PAW, Γ point, dipole correction) then relaxed it for up to 12 steps, towards 0.12 eV/Å. Atoms tagged 0 stayed where the potentials put them, and those tagged 2 moved as one body. The undoped stacks' and crystalline oxides' values were calculated beforehand in our DFT code, with the same PAW files. A threshold shift is the vacuum step of a blank, which is the same stack with a layer of HfO₂, less this stack's. The learned potential is poor for open 4f shells, so it melted Y in place of Tb, and only the DFT relaxation tells the two apart. There Tb is trivalent, with its 4f electrons held in the core, so their levels are left out of the gap. In trials with P alone, no chain of bonds joined the silica to the hafnia in 3 of 16 cells. The shift of such a cell is that of two separate faces with the oxide between them, and not of a bonded gate stack.", "check_against_measurements": "This method missed its check: for six elements, differences between mean shifts were 0.32 V off, where 0.25 was allowed and predicting no change gives 0.44. That supports a large change's direction, and not its size. The other quantities are unchecked. No measured shift was compared for P. No measured shift was compared for Tb.", "limits": "There is no silicon channel, gate metal or fixed charge, and the layer was put at the interface by hand. The potentials have no explicit long-range electrostatics. PET-MAD's energies favour large dipoles more than r²SCAN's do, so it probably exaggerates differences between layers. The slab's free faces can set its gap. The melt's height is fixed by an assumed volume for each oxide, which the added thickness mostly repeats.", "note": "This is one small glass. Its step scatters from glass to glass by 0.6 to 1.2 V, depending on the layer, so only the mean of many is a prediction. A state's shares are as our DFT code divides it among the atoms, and another division would give other shares.", "caution": "Some of these results are doubtful; see the notes after them.", "zero_of_the_shifts": "The blank only adds HfO₂ to HfO₂, which should shift nothing, yet its vacuum step lies 0.26 ± 0.05 V from that of the stack with no layer, for an unknown cause. So the zero of these shifts is unsure by about that much, and those from the blank were mostly more negative than the measured ones.", "threshold_shift_of_all_cells_V": {"mean": -0.314, "standard_error": 0.079, "cells": 126, "mean_from_the_stack_with_no_layer": -0.048}, "r2SCAN": {"vacuum_step_hafnia_less_silica_eV": -0.848, "slab_gap_eV": 4.056, "highest_filled_state_shares": {"Si": 0.02, "O": 0.96, "Hf": 0.01, "Tb": 0.02, "P": 0.0}, "lowest_empty_state_shares": {"Si": 0.42, "O": 0.54, "Hf": 0.01, "Tb": 0.02, "P": 0.0}, "threshold_shift_V": -0.692, "largest_force_left_eV_per_angstrom": 0.096, "dopants": {"P": {"effective_coordination_number": 3.95, "oxygen_bond_angstrom": 1.537, "share_of_its_oxygens_on_Si": 0.12, "share_of_its_oxygens_on_Hf": 0.62}, "Tb": {"effective_coordination_number": 5.49, "oxygen_bond_angstrom": 2.291, "share_of_its_oxygens_on_Si": 0.35, "share_of_its_oxygens_on_Hf": 0.65}}, "Si_O_Si_bridges": 42, "oxygens_on_one_Si": 11, "O_O_bonds": 0}, "structure_from_the_learned_potentials": {"cell_angstrom": [10.5, 10.5, 30.0], "elements": "Si O Si O O O O Si Si Si O Si Si O O O O O Si O O O Si Si O O Si O O Si Si O Si O O O O O Si O O Si O O O O O Si Si O O O O Si Si O O O O O O Si Si O O O O Si O Si O O O Hf Hf O Hf Hf O Hf Hf O O O O O O O O O Hf Hf Hf O O O O O O O Hf Hf Hf Hf O O O O Hf O O O Hf O O Hf O O O O O Hf O O O O O Hf O O O O Hf O Hf Hf Hf Hf O O O O O Hf O Tb O Tb O O O Tb Tb O O O O Tb O O O O P Tb P O", "tags": "1111100100001101100111010101011000010011100001010010110000011100101110112221112112112111112221111212111212121111121222121121221211121111121112211111111111111111111111", "positions_angstrom": [[5.27, 7.643, 11.295], [9.243, 7.159, 19.348], [1.833, 4.126, 10.649], [3.076, 0.556, 12.618], [6.887, 0.428, 9.372], [4.228, 0.771, 6.119], [3.615, 0.023, 8.473], [8.64, 5.726, 9.224], [8.544, 1.323, 6.235], [1.654, 8.799, 6.739], [7.317, 7.693, 6.216], [6.32, 3.353, 6.271], [9.925, 5.665, 12.0], [7.214, 5.38, 14.531], [10.498, 6.438, 8.66], [9.536, 4.38, 12.966], [8.136, 4.162, 8.938], [3.289, 8.769, 6.57], [4.272, 9.977, 7.088], [4.728, 6.943, 9.92], [5.951, 7.851, 14.772], [10.448, 8.918, 17.282], [1.027, 1.058, 5.95], [6.584, 3.535, 9.087], [3.034, 5.487, 8.136], [2.056, 2.877, 11.703], [7.544, 6.204, 6.858], [8.782, 5.886, 10.808], [8.376, 9.32, 8.099], [5.47, 2.177, 11.534], [7.345, 4.113, 15.559], [3.107, 3.1, 7.245], [0.102, 6.146, 7.08], [7.594, 2.522, 5.686], [7.888, 10.376, 5.819], [5.995, 6.63, 12.378], [9.104, 5.886, 6.552], [1.35, 9.315, 8.281], [2.782, 1.401, 11.313], [8.775, 10.339, 10.614], [10.263, 7.047, 12.667], [2.081, 4.222, 7.78], [1.308, 1.248, 7.556], [0.946, 4.78, 6.773], [2.177, 1.953, 5.172], [0.746, 5.114, 11.217], [8.712, 1.345, 7.879], [7.04, 10.279, 10.832], [7.343, 9.203, 6.819], [6.665, 4.953, 6.278], [6.239, 0.695, 11.971], [1.139, 9.95, 5.692], [6.576, 2.861, 10.557], [4.112, 5.529, 9.409], [8.544, 0.18, 9.003], [5.803, 9.532, 7.211], [6.145, 2.661, 7.749], [0.892, 7.412, 6.43], [7.179, 6.339, 8.437], [4.718, 5.594, 14.458], [1.458, 3.634, 9.168], [6.035, 6.399, 14.004], [2.012, 0.276, 8.667], [4.918, 3.121, 5.434], [3.264, 4.915, 10.683], [10.025, 1.533, 5.59], [1.782, 0.721, 10.199], [10.03, 3.36, 14.129], [5.374, 4.605, 9.121], [3.613, 2.255, 5.945], [1.381, 7.147, 18.378], [6.447, 8.783, 11.043], [2.006, 9.73, 22.979], [9.012, 8.058, 24.11], [0.272, 5.622, 22.501], [0.845, 6.118, 20.623], [9.021, 2.738, 21.899], [7.627, 6.345, 18.408], [9.021, 4.632, 23.007], [3.172, 6.606, 15.39], [5.38, 7.75, 20.322], [7.262, 6.813, 24.237], [7.506, 4.63, 17.116], [7.344, 1.131, 21.697], [5.51, 1.666, 23.684], [0.407, 3.745, 17.993], [8.809, 10.002, 19.162], [2.098, 1.934, 19.889], [3.991, 8.365, 11.95], [5.475, 1.843, 19.961], [3.753, 0.331, 23.516], [7.254, 0.33, 23.528], [5.509, 8.067, 24.103], [3.718, 6.499, 20.556], [3.762, 3.719, 21.48], [0.59, 9.96, 13.341], [2.206, 10.095, 18.57], [3.764, 9.253, 24.82], [8.775, 4.665, 19.215], [9.012, 1.662, 23.7], [7.083, 0.611, 19.729], [0.057, 5.441, 18.99], [3.693, 0.695, 19.517], [3.772, 5.625, 22.5], [10.04, 1.284, 17.524], [2.011, 1.666, 23.682], [2.994, 8.631, 14.409], [2.001, 7.16, 22.303], [5.828, 8.655, 16.77], [3.728, 1.126, 21.669], [8.865, 2.073, 19.865], [3.791, 9.117, 20.352], [2.011, 2.701, 21.847], [5.522, 4.639, 22.996], [5.782, 7.207, 18.397], [0.251, 0.328, 23.527], [5.502, 7.159, 22.297], [3.762, 6.811, 24.24], [7.024, 6.35, 20.471], [0.258, 9.248, 24.828], [3.752, 1.75, 17.529], [8.923, 2.934, 18.051], [7.251, 9.251, 24.828], [3.901, 7.947, 16.776], [2.021, 4.636, 22.998], [0.262, 6.808, 24.246], [7.245, 3.686, 21.534], [7.277, 5.623, 22.499], [0.25, 3.728, 21.383], [6.927, 10.286, 16.07], [7.773, 8.136, 17.235], [5.511, 9.731, 22.968], [5.6, 1.328, 16.713], [0.398, 8.998, 20.633], [8.719, 10.143, 17.007], [8.92, 8.51, 20.675], [5.48, 2.736, 21.898], [2.008, 8.062, 24.108], [2.914, 4.684, 16.008], [7.416, 1.523, 17.808], [0.199, 1.188, 21.705], [9.015, 7.155, 22.302], [9.006, 9.726, 22.982], [2.112, 7.886, 20.338], [5.508, 10.24, 18.339], [1.686, 8.076, 12.762], [2.365, 6.13, 13.572], [3.172, 4.126, 13.637], [6.23, 2.929, 15.616], [4.923, 2.972, 12.795], [6.93, 9.164, 20.58], [0.375, 0.535, 19.517], [2.546, 9.702, 16.382], [1.025, 3.594, 14.661], [4.511, 10.468, 15.65], [10.085, 1.77, 13.63], [1.31, 7.499, 15.896], [4.595, 9.826, 13.534], [8.866, 3.432, 15.331], [9.961, 6.323, 17.118], [9.502, 10.437, 15.184], [4.19, 1.779, 10.584], [0.164, 0.484, 14.349], [1.89, 2.897, 16.666], [0.45, 7.495, 17.142], [1.341, 0.89, 15.313]]}, "structure_after_r2SCAN": {"cell_angstrom": [10.5, 10.5, 30.0], "elements": "Si O Si O O O O Si Si Si O Si Si O O O O O Si O O O Si Si O O Si O O Si Si O Si O O O O O Si O O Si O O O O O Si Si O O O O Si Si O O O O O O Si Si O O O O Si O Si O O O Hf Hf O Hf Hf O Hf Hf O O O O O O O O O Hf Hf Hf O O O O O O O Hf Hf Hf Hf O O O O Hf O O O Hf O O Hf O O O O O Hf O O O O O Hf O O O O Hf O Hf Hf Hf Hf O O O O O Hf O Tb O Tb O O O Tb Tb O O O O Tb O O O O P Tb P O", "tags": "1111100100001101100111010101011000010011100001010010110000011100101110112221112112112111112221111212111212121111121222121121221211121111121112211111111111111111111111", "positions_angstrom": [[5.164, 7.757, 11.163], [9.208, 7.566, 19.109], [1.805, 4.216, 10.638], [3.106, 0.697, 12.578], [6.876, 0.459, 9.327], [4.228, 0.771, 6.119], [3.615, 0.023, 8.473], [8.647, 5.747, 9.195], [8.544, 1.323, 6.235], [1.654, 8.799, 6.739], [7.317, 7.693, 6.216], [6.32, 3.353, 6.271], [9.885, 5.803, 11.938], [7.178, 5.619, 14.313], [10.498, 6.438, 8.66], [9.427, 4.549, 12.887], [8.156, 4.178, 8.908], [3.289, 8.769, 6.57], [4.272, 9.977, 7.088], [4.707, 7.022, 9.782], [5.956, 8.117, 14.552], [10.393, 9.253, 17.051], [1.027, 1.058, 5.95], [6.596, 3.569, 9.068], [3.034, 5.487, 8.136], [2.037, 2.967, 11.68], [7.544, 6.204, 6.858], [8.735, 5.996, 10.76], [8.376, 9.32, 8.099], [5.458, 2.299, 11.502], [7.247, 4.389, 15.375], [3.107, 3.1, 7.245], [0.102, 6.146, 7.08], [7.594, 2.522, 5.686], [7.888, 10.376, 5.819], [5.837, 6.725, 12.244], [9.104, 5.886, 6.552], [1.35, 9.315, 8.281], [2.781, 1.516, 11.274], [8.738, 10.386, 10.62], [10.235, 7.188, 12.581], [2.081, 4.222, 7.78], [1.308, 1.248, 7.556], [0.946, 4.78, 6.773], [2.177, 1.953, 5.172], [0.697, 5.191, 11.179], [8.712, 1.345, 7.879], [7.007, 10.374, 10.81], [7.343, 9.203, 6.819], [6.665, 4.953, 6.278], [6.214, 0.809, 11.932], [1.139, 9.95, 5.692], [6.612, 2.915, 10.538], [4.111, 5.565, 9.386], [8.544, 0.18, 9.003], [5.803, 9.532, 7.211], [6.145, 2.661, 7.749], [0.892, 7.412, 6.43], [7.179, 6.339, 8.437], [4.678, 5.863, 14.464], [1.451, 3.664, 9.169], [5.964, 6.622, 13.87], [2.012, 0.276, 8.667], [4.918, 3.121, 5.434], [3.238, 5.009, 10.669], [10.025, 1.533, 5.59], [1.796, 0.774, 10.18], [9.939, 3.537, 14.028], [5.372, 4.629, 9.12], [3.613, 2.255, 5.945], [1.305, 7.473, 18.097], [6.353, 8.906, 11.031], [1.951, 10.27, 22.71], [8.957, 8.599, 23.841], [0.218, 6.162, 22.232], [0.804, 6.678, 20.382], [8.954, 3.273, 21.614], [7.613, 6.742, 18.147], [8.966, 5.172, 22.738], [3.054, 6.813, 15.313], [5.342, 8.248, 20.059], [7.208, 7.354, 23.969], [7.411, 4.973, 16.898], [7.265, 1.688, 21.438], [5.455, 2.206, 23.415], [0.308, 4.135, 17.809], [8.743, 10.434, 18.888], [2.058, 2.38, 19.554], [3.87, 8.485, 11.764], [5.396, 2.276, 19.679], [3.698, 0.871, 23.248], [7.199, 0.87, 23.259], [5.454, 8.607, 23.834], [3.66, 7.035, 20.279], [3.705, 4.25, 21.19], [0.551, 10.211, 13.046], [2.116, 10.298, 18.511], [3.71, 9.793, 24.551], [8.685, 5.072, 18.982], [8.958, 2.202, 23.431], [7.046, 1.074, 19.49], [-0.003, 5.81, 18.849], [3.646, 1.091, 19.307], [3.718, 6.165, 22.231], [10.018, 1.696, 17.237], [1.957, 2.206, 23.413], [2.961, 8.805, 14.276], [1.946, 7.7, 22.034], [5.769, 8.987, 16.536], [3.639, 1.675, 21.405], [8.801, 2.499, 19.604], [3.803, 9.629, 20.2], [1.96, 3.223, 21.556], [5.468, 5.179, 22.728], [5.77, 7.607, 18.162], [0.197, 0.868, 23.258], [5.448, 7.699, 22.028], [3.707, 7.352, 23.972], [7.019, 6.879, 20.24], [0.203, 9.788, 24.559], [3.617, 1.881, 17.25], [8.846, 3.369, 17.773], [7.197, 9.792, 24.559], [3.847, 8.198, 16.621], [1.967, 5.176, 22.729], [0.208, 7.348, 23.978], [7.181, 4.219, 21.257], [7.223, 6.163, 22.23], [0.186, 4.294, 21.002], [6.889, 10.646, 15.816], [7.739, 8.532, 16.985], [5.456, 10.272, 22.699], [5.548, 1.602, 16.492], [0.299, 9.487, 20.43], [8.679, 10.499, 16.75], [8.846, 8.944, 20.385], [5.425, 3.262, 21.621], [1.954, 8.602, 23.839], [2.817, 4.877, 15.895], [7.356, 1.917, 17.549], [0.169, 1.773, 21.446], [8.96, 7.696, 22.033], [8.951, 10.266, 22.713], [2.046, 8.439, 20.018], [5.491, 10.595, 18.126], [1.65, 8.249, 12.626], [2.347, 6.29, 13.468], [3.154, 4.3, 13.614], [6.098, 3.247, 15.423], [4.924, 3.133, 12.735], [6.887, 9.667, 20.378], [0.283, 0.985, 19.308], [2.502, 9.966, 16.224], [0.922, 3.775, 14.571], [4.511, 10.614, 15.493], [9.994, 1.98, 13.456], [1.164, 7.753, 15.635], [4.638, 9.912, 13.377], [8.757, 3.635, 15.227], [9.81, 6.658, 16.926], [9.458, 10.588, 14.912], [4.183, 1.914, 10.532], [0.116, 0.676, 14.103], [1.731, 3.079, 16.573], [0.328, 7.808, 16.901], [1.276, 1.063, 15.079]]}, "notes_on_the_results": {"known_limit": "Where our DFT code holds a lanthanide's 4f shell in the core, it uses pslibrary's PAW files with an added f projector. That projector was set by agreement with VASP, so a repeat in VASP isn't wholly independent. "}, "run_times": ["melt and quench of 2 cells with the learned potential PET-MAD, 64 runs (166 atoms): 2,420 to 5,360 s each on 4 vCPUs (AMD EPYC, Intel Xeon).", "r²SCAN relaxation in our DFT code, 128 runs (166 atoms): 146 to 1,028 s each on 16 vCPUs (AMD EPYC, Intel Xeon).", "HSE06 single point in our DFT code, 4 runs (166 atoms): 544 to 955 s each on 16 vCPUs (AMD EPYC, Intel Xeon)."]}